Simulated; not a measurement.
{"formula": "EuBi2O4I", "space_group": "P4/mmm", "property": "magnetic ordering temperature, exchange couplings and magnons", "method": {"name": "r²SCAN+U (U = 5.4 eV on Eu) linear response, with a classical Monte Carlo", "program": "The DFT code and UppASD 6.0.2", "known_error": "Our tests had too few crystals with such spins to give its error."}, "notes": ["These values belong to the calculated collinear order, which may well not be the real one, and another order would have others.", "The spins are turned slightly, with all the electrons free to relax, and the energy is mapped on E = −Σ J e·e over pairs of unit vectors, so a positive J favours parallel spins.", "The response is on a k-mesh of 72 points, with 172 empty bands and a smearing of 0.05 eV.", "The Curie–Weiss temperature is much rougher than an ordering temperature, and can have the wrong sign where couplings compete.", "With the same couplings, quantum spins S would have mean-field and Curie–Weiss temperatures (S + 1)/S times as large as these classical ones.", "The model leaves out the spins' dipolar energy, which matters where they order at a few kelvin.", "With a U the couplings and magnons may still be too strong. Classical spins order too low, which can hide that in the temperature.", "The values leave out spin–orbit coupling.", "The remaining notes are on the crystal's structure and ground state.", "r²SCAN puts Eu's filled 4f levels too high, which narrows the gap of a compound of divalent Eu or closes it, and its volume can be 5% too small. It also binds trivalent Eu too weakly, by about 0.6 eV for each Eu atom beyond its usual error, in our test against measurement.", "Beside the open 4f shell of trivalent Ce, Eu or Yb, the gap in r²SCAN usually opens at the 4f levels, and was 4 to 8 times too narrow in our tests on five oxides.", "With spin–orbit coupling a gap in r²SCAN is usually too narrow, so it needn't be nearer the real one than the gap without.", "r²SCAN can choose the wrong magnetic order, or give one to a crystal that really has none."], "caution": "Some of these results are doubtful; see the notes after them.", "values": {"neel_temperature_K": null}, "structure": {"cell": {"a": 3.944, "c": 9.708}, "sites": [["Eu", "1a", 0, 0, 0], ["Bi", "2h", 0.5, 0.5, 0.2568], ["O", "4i", 0, 0.5, 0.1462], ["I", "1b", 0, 0, 0.5]], "relaxed_in": "r²SCAN", "starting_structure": "a measured one from the Crystallography Open Database"}, "ground_state": {"method": "r²SCAN", "program": "dft", "energy_above_hull_meV_per_atom": 0, "magnetic_order": "antiferromagnetic"}, "notes_on_the_results": {"notes": ["None of the figures below is given as a value, since its Eu has the moment of the trivalent ion, whose real orbital moment cancels its spin, so that the real crystal may lack the model's spins on Eu.", "In this calculation it is an insulator. Its spins are Eu 5.99 μB, with what they induce around them.", "The chief couplings in meV, each with the first atom's number of such neighbours and how their spins lie: Eu–Eu −0.31 (2 at 3.94 Å, parallel), −0.11 (2 at 3.94 Å, opposed), −0.07 (4 at 5.58 Å, opposed).", "All of one atom's couplings add up to: Eu −0.12 meV. In such a sum each counts as positive where it favours this order. The model fades them out between 7 and 14 Å, and each sum is of the faded ones, though the chief couplings are given whole. Pairs that the crystal's symmetry relates have different couplings in this order, which no Heisenberg model on a rigid lattice would give. The couplings are therefore averaged, and then add up to: Eu +0.28 meV. In the model, parallel spins lie 0.70 meV per spin above this order, with the structure held.", "Cooled in UppASD, the model ends in another collinear order, 0.14 meV per spin below this order. That gain is 50.8% of the cooled state's energy. In that state the Eu–Eu pairs at 3.94 Å that are parallel in this order have a mean cosine of −1.00, and the Eu–Eu pairs at 5.58 Å that are opposed in this order have a mean cosine of +1.00. That is for the averaged couplings. With those that were calculated, a small turn lowers this order's energy markedly, so a canted state or another order may lie lower.", "In a classical Monte Carlo (UppASD) the cooled state orders at 0.71 K, against 2.2 K in mean field. That state isn't the collinear order that was calculated. Couplings from small turns may not hold so far from the calculated order, so they suggest only that turning some spins would lower it. In one direction its order has next to no stiffness, since its layers or chains are hardly coupled or since couplings cancel, and a lone layer or chain of such spins never quite orders. So the Monte Carlo's figure is only an estimate: the temperature at which the order spreads across the finite sample that was simulated, or across one of its layers. Whether and where the real crystal orders would depend on its anisotropy and on quantum fluctuations, which are left out. The Curie–Weiss temperature is −4.3 K.", "In our tests this response put near neighbours' couplings up to about 4 meV too far in favour of the order that it started from. With couplings as weak as these, that can decide whether the order is stable, and raise its temperature and its magnons' energies and speeds.", "The remaining notes are on the crystal's structure and ground state.", "Its Eu has a moment of about 6 μB, which marks it as trivalent, or nearly so. The real trivalent ion has no moment in its ground state, since its orbital moment, which is left out here, cancels its spin. r²SCAN also puts its one empty majority-spin 4f level at or just above the Fermi level, which closes any real gap or makes it far too narrow."]}, "run_times": {"this_property": ["r²SCAN+U single point (16 atoms, 60 k-points, spin-polarised, light settings): 18 s on 4 vCPUs (AMD EPYC).", "r²SCAN+U single point with exchange couplings (16 atoms, 72 k-points, spin-polarised): 3.2 min on 16 vCPUs (AMD EPYC).", "UppASD, classical Heisenberg Monte Carlo temperature scan with the model's ground state (2 spins and 78 couplings per cell, supercells of some thousands of spins): 46 s on 16 vCPUs (AMD EPYC).", "Together these used 65 vCPU-minutes."]}}